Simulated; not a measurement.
{"material": "amorphous Ga₂₀Ge₁₈S₆₂", "nominal_atomic_percent": {"Ga": 20.0, "Ge": 18.0, "S": 62.0}, "how_its_cells_were_made": "A learned potential (a NEP) cooled 6 melts of about 100 atoms (starting temperature 1200 K) at 0.7 K/ps, under 0.3 GPa, and another, PET-MAD, annealed them. VASP, in r²SCAN+rVV10 without spin, then relaxed each glass's atoms and volume at 0 K. The melts were cooled under a load, which was chosen to bring six trial glasses near their measured densities. So fast a quench leaves more disorder than a real glass has, and the composition may really crystallise or unmix.", "cell": "Number 3 of 6. One cell's values scatter about the glass's.", "atoms_in_the_cell": {"Ga": 20, "Ge": 18, "S": 62}, "structure": {"method": "A learned potential's quench, last relaxed in r²SCAN+rVV10 by our DFT code.", "cubic_cell_side_angstrom": 13.351, "positions_angstrom": {"Ga": [[5.28, 10.34, 1.29], [5.1, 11.73, 11.39], [2.47, 3.91, 3.07], [2.55, 5.89, 11.4], [3.05, 0.58, 4.85], [7.29, 4.53, 11.9], [5.48, 3.28, 2.76], [9.13, 5.08, 3.77], [5.53, 8.03, 12.01], [7.52, 2.08, 5.66], [9.47, 4.81, 0.71], [4.61, 7.16, 1.68], [5.98, 11.8, 5.15], [3.95, 6.45, 5.51], [10.03, 4.49, 9.79], [0.8, 3.36, 0.0], [8.16, 1.13, 12.06], [0.71, 12.9, 6.39], [5.01, 8.91, 4.39], [8.4, 7.77, 10.08]], "Ge": [[0.32, 0.49, 12.58], [9.52, 10.68, 8.86], [4.49, 9.08, 8.06], [10.8, 13.22, 6.43], [8.93, 11.13, 11.19], [7.54, 2.25, 9.2], [10.63, 7.76, 2.19], [3.16, 0.24, 1.37], [3.81, 12.23, 8.38], [12.65, 10.67, 1.29], [11.09, 3.74, 6.69], [11.31, 7.95, 11.59], [12.32, 11.16, 11.23], [7.19, 0.19, 2.01], [3.29, 5.23, 8.63], [11.65, 7.17, 5.36], [0.77, 5.01, 6.18], [12.41, 10.58, 4.84]], "S": [[13.05, 12.89, 1.21], [0.03, 9.75, 12.72], [11.19, 12.42, 4.39], [9.5, 3.83, 11.92], [10.61, 12.16, 12.24], [10.89, 6.59, 0.28], [12.36, 6.84, 3.3], [5.45, 1.44, 1.29], [4.06, 4.67, 1.58], [4.12, 12.19, 3.99], [0.68, 3.01, 2.22], [6.95, 9.82, 4.85], [2.34, 1.5, 12.74], [0.72, 5.44, 12.58], [4.98, 5.44, 7.21], [10.74, 9.16, 5.5], [0.43, 10.09, 3.11], [7.19, 11.36, 1.93], [3.89, 11.63, 13.34], [12.71, 3.61, 5.2], [9.19, 1.01, 10.01], [6.61, 6.42, 10.66], [6.3, 1.56, 7.48], [3.77, 4.19, 10.5], [6.39, 2.48, 11.23], [5.75, 9.74, 10.59], [8.71, 7.23, 3.15], [2.36, 7.09, 9.4], [4.36, 0.06, 10.15], [0.52, 10.65, 6.45], [3.53, 7.43, 12.82], [6.45, 8.36, 0.73], [8.28, 8.99, 8.18], [7.21, 4.95, 0.75], [10.4, 3.83, 2.48], [1.8, 3.83, 7.67], [12.41, 2.25, 12.34], [10.52, 9.97, 1.72], [0.89, 0.53, 4.4], [7.11, 3.92, 4.35], [10.38, 6.71, 9.7], [3.32, 8.62, 5.9], [7.27, 12.29, 12.11], [8.86, 1.18, 0.91], [9.87, 2.0, 5.79], [0.57, 12.59, 10.76], [5.53, 6.7, 3.86], [9.02, 8.99, 11.97], [11.79, 3.58, 8.74], [11.7, 10.05, 9.37], [2.71, 0.46, 7.22], [7.5, 0.19, 4.34], [9.04, 12.11, 7.21], [13.17, 6.88, 6.95], [9.91, 5.63, 5.98], [5.64, 11.4, 7.42], [3.92, 2.71, 4.44], [3.69, 9.22, 2.51], [2.0, 5.76, 4.43], [2.69, 10.43, 8.86], [8.16, 4.24, 8.52], [12.39, 0.32, 7.78]]}}, "density": {"method": "The volume that VASP's r²SCAN+rVV10 gave after the learned potential's quench.", "known_error": "It was about 4% under the measured density in 32 chalcogenide glasses and films.", "g_per_cm3": 3.27}, "thermal_conductivity": {"method": "Calculated by the harmonic theory of Allen and Feldman, in r²SCAN+rVV10 without spin, by our plane-wave PAW DFT code. That relaxed the cell's atoms again at its volume, to 0.003 eV/Å, and found its force constants by perturbation theory, at 420 eV and Γ. They were interpolated to 4×4×4 wavevectors, with the long-ranged forces of the Born charges. A mode's diffusivity sums its couplings to the others by the heat flux, and we gave that sum's delta function a Gaussian's standard deviation of 0.65 meV, which is four spacings of the lower half of the modes. The modes have Bose–Einstein statistics, and the structure is frozen at every temperature. Anharmonicity, the long free paths of sound waves, any electrons' heat and a film's interfaces are left out.", "known_error": "It usually reads low, and it failed its check on changes. For about 35 chalcogenide glasses and films at room temperature, it gave a median of about 0.75 of the measured value, and 0.6 to 1.15 for eight in ten. Most bulk selenides read about 0.7, as did Ge₂Sb₂Te₅, the best-measured film, while one laboratory's films and two Te-rich glasses mostly read high. It followed the changes among bulk Ge–Ga–Se glasses, but among like tellurides it did worse than assuming none. Other temperatures are unchecked, and many such glasses soften or crystallise below 600 K.", "at_300_k_w_per_m_k": 0.287, "along_x_y_and_z_at_300_k_w_per_m_k": [0.213, 0.333, 0.315], "by_temperature_w_per_m_k": {"100 K": 0.219, "150 K": 0.252, "200 K": 0.27, "250 K": 0.281, "300 K": 0.287, "400 K": 0.294, "500 K": 0.297, "600 K": 0.299}}, "dielectric_response": {"method": "Perturbation theory in r²SCAN+rVV10 by our DFT code, on one shifted k-point, with the ions' part from the harmonic modes at Γ. One soft mode can dominate that part in a cell.", "known_error": "These weren't checked against measurements, and defect levels in a quenched cell's gap can inflate them. In 99 chalcogenide cells the electronic constant was a median 6% above that of a method in VASP, and the static one 9%.", "electronic_dielectric_constant": 5.57, "static_dielectric_constant": 10.2, "mean_born_charges_e": {"Ga": 2.6, "Ge": 2.66, "S": -1.61}}, "run_times": ["r²SCAN+rVV10 relaxation, perturbation theory with a field and Allen–Feldman sums in our DFT code (100 atoms): 833 s on 16 vCPUs (AMD EPYC)."]}